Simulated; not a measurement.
{"step": "Al(N(CH3)2)(EtCp)* → Al(N(CH3)2)* + (EtCp)*", "abbreviations": {"EtCp": "ethylcyclopentadienyl, C7H9"}, "face": "RuAl(100)", "about": "Part of a network of reactions for the thermal atomic layer deposition of RuAl on itself. The slab was cut from the crystal at rev-vdW-DF2's lattice (a = 2.993 Å), and is 8.8 Å thick, with its lowest 57% of atoms held and Al outermost. In rev-vdW-DF2 it had the lowest surface energy of 8 endings of 5 low-index faces that aren't polar, each in its smallest cell, at chemical potentials midway between those of the film's equilibria with its two neighbouring solids. In rev-vdW-DF2's tests of this slab with Cl, CO and an adatom, a finer k-mesh than the energies' moved an energy of adsorption by up to 0.02 eV (0.9%), a wider cell (where the site was the same) by 0.02 eV (0.9%), and more held layers by 0.02 eV (1.2%), where the percentages are of those energies' mean size.", "method": "Plane-wave PAW DFT in our DFT code. rev-vdW-DF2 made the structures and vibrations, from starts that learned potentials proposed, and r²SCAN+rVV10, optB88-vdW and RPBE are single points on those structures. optB88-vdW is close kin to rev-vdW-DF2, so their agreement shows little, and RPBE has no dispersion, so it binds large fragments too weakly. A star marks what is adsorbed. Each fragment is alone in its cell on a clean face, where a film that grows is crowded and rough. Energies are electronic, with no zero-point energy unless they say so. The slab is Al72Ru54, with its lowest 72 atoms held, in a cell of 1.61 nm² by 30 Å, with a dipole correction. Its k-mesh is 2×2 shifted for structures and 3×3 for energies, which are extrapolated from a Gaussian smearing of 0.2 eV. Each energy had a search for lower electronic states. rev-vdW-DF2's also tested for a magnet, and the other methods have spin only where it found one. Wavenumbers are with the slab held still, so by the reduced mass the stretch of a bond to one of its atoms is too low, by up to about half where that atom is much the lighter. Reactants and products are each at their lowest found, and apart, from runs that aren't among those timed here. Atoms count as bonded within 1.22 times the sum of their covalent radii plus 0.1 Å, and hollows of different stacking aren't told apart.", "search": "The learned potential PET-MAD began 32 scans, and refined the lowest, which it also tried at 24 other places. Another learned potential climbed from 32 copies of the lowest tops. DFT tried 3 of the lowest paths, and a lower one may exist. Moves between sites and conformers are taken to be faster than the step. One calculator jumped between all these structures, which is the likely cause of any warning on its trajectory's energy.", "known_errors": ["Against 15 barriers of small molecules on Ru, Rh, Ir and NiAl, derived from measurements (three are those of functionals that match molecular beams, one of them RPBE), the mean absolute error was 0.41 eV (46% of the mean size) in rev-vdW-DF2, 0.50 (55%) in r²SCAN+rVV10, 0.35 (39%) in optB88-vdW and 0.16 (18%) in RPBE. On average rev-vdW-DF2 put the 7 from the gas 0.56 eV (77%) too low, the 5 splittings on the surface 0.29 eV (31%) too low and the 3 recombinations 0.28 eV (22%) too high. In rev-vdW-DF2, 29 differences between them of over 0.2 eV (0.87 on average) were 58% off, and 86% had the right sign. So rev-vdW-DF2 missed our pass mark (0.2 eV and 25%, with differences under 50% off and 85% right in sign). RPBE met it. Trends between faces are barely tested. No measured case had a halogen, a precursor or a large ligand, or was on Mo or a silicide.", "In all 26 whole reactions that were checked against tabulated enthalpies (of metal halides, carbonyls and RuO₄), all four methods put the way from the gaseous precursor to the film too far uphill, by a mean 1.6 to 1.9 eV a molecule (47% to 57% of the mean size). Their spread doesn't show this error, and how it's shared among the steps is unknown.", "A random 162 steps were searched again on PET-MAD alone, about three times as hard and from another seed. In rev-vdW-DF2 its top was over 0.1 eV lower (about 14% of a typical barrier) in 24, and that much higher in 11. Only 10 of the lower ones were converged saddles that lead to the products, and those were at most 0.5 eV lower.", "As a test of the program alone, VASP made r²SCAN+rVV10 single points on the same structures for 1099 steps of smaller fragments without spin. Its barriers differed from our DFT code's by a mean 0.004 eV (0.6% of their mean size), and by at most 0.03."], "outcome": "The top is a saddle that was converged on DFT's forces, with a negative curvature along its mode. DFT relaxations from its two sides gave the structures before and after it. Those could stop at 0.05 eV/Å, so either may be a shelf and no true minimum.", "top_above_the_reactants_eV": {"rev-vdW-DF2": 0.57, "r²SCAN+rVV10": 0.74, "optB88-vdW": 0.61, "RPBE": 0.69, "range": "0.17 eV, 26% of their mean size (0.17 eV without RPBE)"}, "reaction_energy_eV": {"rev-vdW-DF2": 0.14, "r²SCAN+rVV10": 0.46, "optB88-vdW": 0.17, "RPBE": 0.05, "range": "0.41 eV, 200% of their mean size (0.32 eV without RPBE)", "signs": "agree"}, "rates": {"about": "By transition-state theory, at kT/h over the highest in free energy of the top and the two sides, with no tunnelling, diffusion or count of equivalent paths. Where two fragments meet, a constant is per site, and is to be multiplied by both coverages. The adsorbate's atoms vibrate harmonically on a rigid slab, with imaginary modes and those under 50 cm⁻¹ raised to that, which understates the entropy of what is loosely bound.", "°C": [200, 300, 400], "forward": {"rev-vdW-DF2_zero_point_change_to_the_top_eV": -0.06, "rev-vdW-DF2_prefactor_over_the_top_at_300_°C_per_s": "2.6e+12", "log10_rate_constant_per_s": {"rev-vdW-DF2": [6.9, 7.9, 8.6], "r²SCAN+rVV10": [5.1, 6.4, 7.3], "optB88-vdW": [6.4, 7.5, 8.3], "RPBE": [5.6, 6.8, 7.7], "range": [1.8, 1.5, 1.3], "range_without_RPBE": [1.8, 1.5, 1.3]}}, "backward": {"rev-vdW-DF2_zero_point_change_to_the_top_eV": -0.01, "rev-vdW-DF2_prefactor_over_the_top_at_300_°C_per_s": "5.5e+11", "log10_rate_constant_per_s": {"rev-vdW-DF2": [7.3, 8.1, 8.6], "r²SCAN+rVV10": [8.9, 9.4, 9.7], "optB88-vdW": [7.1, 7.9, 8.5], "RPBE": [5.0, 6.2, 7.0], "range": [3.9, 3.2, 2.7], "range_without_RPBE": [1.8, 1.5, 1.2]}}}, "in_rev-vdW-DF2": {"apart": {"Al(N(CH3)2)(EtCp)*": "Al to 4 Al and 1 Ru; N to 1 Al", "Al(N(CH3)2)*": "Al to 4 Al; N to 1 Al", "(EtCp)*": "C to 1 Al"}, "along_the_path": {"before": {"eV_against_the_top_on_the_structures_mesh": -0.44, "parting_Al1–C10_Å": 2.22, "bonded": "Al to 4 Al and 1 Ru; N to 1 Al"}, "top": {"eV_against_the_top_on_the_structures_mesh": 0.0, "parting_Al1–C10_Å": 2.51, "bonded": "Al to 4 Al and 1 Ru; N to 1 Al"}, "after": {"eV_against_the_top_on_the_structures_mesh": -0.2, "parting_Al1–C10_Å": 3.49, "bonded": "Al to 4 Al; C to 1 Al (×2); N to 1 Al"}}, "at_the_top": {"bonds_to_the_slab_Å": {"Al1–Al(s)": [2.59, 2.71, 2.78, 2.86], "Al1–Ru(s)": [2.75], "N22–Al(s)": [2.03]}, "own_bonds_Å": {"C2–C6": 1.53, "C6–C9": 1.5, "Al1–C10": 2.51, "C9–C10": 1.44, "C10–C12": 1.44, "C12–C14": 1.39, "C9–C16": 1.41, "C14–C16": 1.44, "Al1–N22": 2.0, "C18–N22": 1.48, "N22–C23": 1.47}, "bader_charge_e": -0.93, "bader_charges_e": {"Al1": 0.79, "C2": 0.03, "C6": 0.05, "C9": -0.06, "C10": -0.32, "C12": -0.09, "C14": -0.14, "C16": -0.25, "C18": 0.29, "N22": -1.5, "C23": 0.3}, "work_function_eV": {"clean": 3.39, "with_it": 3.22}, "d_band_centre_of_the_bonded_atoms_when_clean_eV": -1.23, "largest_move_of_a_slab_atom_Å": 0.22, "wavenumbers_cm-1": "47i 43 69 83 100 109 124 145 149 164 189 203 209 220 243 249 269 290 308 334 412 419 492 579 581 604 672 704 733 760 811 844 894 900 970 987 1007 1023 1038 1050 1061 1072 1104 1130 1160 1196 1205 1237 1276 1329 1354 1365 1375 1388 1400 1404 1415 1430 1432 1435 1447 1448 1454 2787 2858 2864 2907 2908 2925 2942 2981 3003 3012 3021 3022 3057 3083 3114", "structure_Å": "Al1 0.00 0.00 1.69; C2 -0.19 -5.59 3.54; H3 -0.71 -6.08 2.70; H4 -0.86 -5.64 4.42; H5 0.72 -6.18 3.76; C6 0.18 -4.14 3.20; H7 0.76 -3.70 4.03; H8 0.88 -4.16 2.34; C9 -0.99 -3.26 2.89; C10 -1.04 -1.83 3.06; H11 -0.32 -1.31 3.71; C12 -2.42 -1.43 2.94; H13 -2.80 -0.42 3.12; C14 -3.18 -2.55 2.63; H15 -4.27 -2.60 2.58; C16 -2.29 -3.69 2.57; H17 -2.63 -4.73 2.61; C18 2.44 1.00 2.93; H19 2.14 0.95 3.99; H20 3.54 1.03 2.88; H21 2.04 1.93 2.49; N22 1.93 -0.17 2.19; C23 2.42 -1.38 2.86; H24 3.52 -1.40 2.88; H25 2.07 -1.42 3.91; H26 2.07 -2.28 2.33; Ru(s) 0.02 -0.13 -1.06; Al(s) -0.07 2.09 0.16; Al(s) 2.25 -0.14 0.18; Al(s) -2.20 -0.11 -0.01; Al(s) -0.03 -2.32 0.02"}}, "notes": ["Whatever has over nine atoms other than H is in a wider cell than the rest. Each energy is taken against its own cell's clean slab."], "run_times": ["a search for a fragment's poses with the learned potential PET-MAD (152 atoms): 2,129 s on 16 vCPUs (Intel Xeon).", "a search for a step's saddles with the learned potential PET-MAD (152 atoms): 2,578 s on 16 vCPUs (AMD EPYC).", "rev-vdW-DF2 search for a saddle and its ends in our DFT code, with the learned potential PET-MAD choosing the steps, 2 runs (152 atoms): 2,025 to 14,828 s each on 16 vCPUs (Intel Xeon).", "rev-vdW-DF2 relaxation of a slab in our DFT code (126 atoms): 84 s on 16 vCPUs (AMD EPYC).", "rev-vdW-DF2 single point on a slab in our DFT code, with a search for lower electronic states, 3 runs (126 to 152 atoms): 59 to 556 s each on 16 vCPUs (AMD EPYC, Intel Xeon).", "r²SCAN+rVV10 single point on a slab in our DFT code, with a search for lower electronic states, 2 runs (126 to 152 atoms): 273 to 588 s each on 16 vCPUs (AMD EPYC, Intel Xeon).", "optB88-vdW single point on a slab in our DFT code, with a search for lower electronic states, 2 runs (126 to 152 atoms): 90 to 100 s each on 16 vCPUs (AMD EPYC).", "RPBE single point on a slab in our DFT code, with a search for lower electronic states, 2 runs (126 to 152 atoms): 68 to 153 s each on 16 vCPUs (AMD EPYC, Intel Xeon).", "searches for saddles and their ends with a learned potential, and not DFT (152 atoms): 62 s on one shared H100.", "rev-vdW-DF2 force constants of an adsorbate by finite differences in our DFT code, 5 runs (152 atoms): 1,032 to 1,681 s each on 16 vCPUs (AMD EPYC, Intel Xeon)."]}